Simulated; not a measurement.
{"series": "Knocking atoms off bare rutile GeO₂(110), along the normal", "what_changes": "the kicked atoms", "about": "These values are gathered from the members' own records, and the series may have further members that aren't given here. A pair of members is compared in the methods that have both. The methods disagree on it if two put it in opposite orders, each by more than any stated margin, and it's otherwise too close to tell if one is within that margin. Signs are counted likewise. A percentage is null where the mean size is within the margin. Agreement between methods doesn't show that they're right.", "quantities": [{"quantity": "the least kick that takes it off, in eV", "methods_and_checks": ["Molecular dynamics in r²SCAN in VASP, on few k-points, with each threshold found to within 3%. Where surfaces are compared, each has one site, chosen for its few bonds to the host, and beside a foreign atom if any is. It needn't be the easiest site. A group's atoms all get the same velocity, and the threshold for a recoil of just one of them could be quite different. A sample was searched again in other functionals. Three thresholds in r²SCAN were checked against electron-beam damage. A threshold's largest part is the energy to free an atom, which was checked by 24 elements' cohesive energies, without zero-point or spin–orbit terms. In r²SCAN those are a mean of 0.36 eV (6%) off, and the differences between elements 0.51 eV (25%), of which 94% have the right sign. The three thresholds meet the marks that were set beforehand, and those differences miss theirs, of 20%. Neither check has a surface of this sort, so it's unchecked."], "members": [{"member": "Ge from atom 114, with 5 bonds to O", "r²SCAN": 15.4}, {"member": "Ge from atom 120, with 6 bonds to O", "note": "GeO₂ leaves. Its own record lists doubts.", "r²SCAN": 8.97}, {"member": "O from atom 138, with 2 bonds to Ge", "r²SCAN": 7.09}]}, {"quantity": "the frozen removal energy, in eV", "methods_and_checks": ["In VASP, on few k-points. The energy to take the kicked atoms far away with every atom frozen, theirs and the slab's, as single points on the r²SCAN structure. The slab and the free atoms are each neutral, and each the lowest that a few starting spins led to. The other methods start from r²SCAN's electronic states, and only rVV10 has long-range dispersion. Nothing relaxes, so it's more than a desorption energy. It can't be measured."], "members": [{"member": "Ge from atom 114, with 5 bonds to O", "r²SCAN": 15.12, "r²SCAN+rVV10": 15.36, "PBEsol": 14.64, "RPBE": 12.63, "HSE06": 15.85}, {"member": "Ge from atom 120, with 6 bonds to O", "note": "Its own record lists doubts.", "r²SCAN": 15.72, "r²SCAN+rVV10": 15.95, "PBEsol": 15.88, "RPBE": 13.74, "HSE06": 16.07}, {"member": "O from atom 138, with 2 bonds to Ge", "r²SCAN": 6.5, "r²SCAN+rVV10": 6.58, "PBEsol": 6.6, "RPBE": 5.72, "HSE06": 6.32}], "agreement": {"margin": 0.1, "all methods": {"on_each_member's_sign": {"agree": 3, "disagree": 0}, "on_each_pair's_order": {"agree": 3, "disagree": 0}}, "r²SCAN+rVV10 against r²SCAN": {"on_each_member's_sign": {"agree": 3, "disagree": 0}, "on_each_pair's_order": {"agree": 3, "disagree": 0}, "mean_difference": 0.183, "mean_absolute_difference_as_percent_of_the_mean_size": 1.5, "mean_absolute_difference_in_changes_between_members_as_percent_of_their_mean_size": 1.7}, "PBEsol against r²SCAN": {"on_each_member's_sign": {"agree": 3, "disagree": 0}, "on_each_pair's_order": {"agree": 3, "disagree": 0}, "mean_difference": -0.0733, "mean_absolute_difference_as_percent_of_the_mean_size": 2.0, "mean_absolute_difference_in_changes_between_members_as_percent_of_their_mean_size": 6.9}, "RPBE against r²SCAN": {"on_each_member's_sign": {"agree": 3, "disagree": 0}, "on_each_pair's_order": {"agree": 3, "disagree": 0}, "mean_difference": -1.75, "mean_absolute_difference_as_percent_of_the_mean_size": 14.1, "mean_absolute_difference_in_changes_between_members_as_percent_of_their_mean_size": 18.5}, "HSE06 against r²SCAN": {"on_each_member's_sign": {"agree": 3, "disagree": 0}, "on_each_pair's_order": {"agree": 3, "disagree": 0}, "mean_difference": 0.3, "mean_absolute_difference_as_percent_of_the_mean_size": 3.4, "mean_absolute_difference_in_changes_between_members_as_percent_of_their_mean_size": 9.9}}}]}